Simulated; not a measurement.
{"formula": "C6H8ClN3O5", "space_group": "P-1", "property": "orbital make-up of the electronic states", "method": {"name": "r²SCAN+rVV10, with Löwdin's projections of the states", "program": "our DFT code", "known_error": "In our tests on 61 crystals, our DFT code and VASP agreed within 0.05 eV on a centre and 1 point on a share nine times in ten, but another choice of orbitals often changes a share by 10 to 60% of itself, and typically moves a centre by 0.1 eV, or by 0.3 for an early metal's d and 0.7 for a metal's p."}, "notes": ["Our DFT code projects the states on free atoms' orbitals, made orthogonal by Löwdin's method, and our own script averages over energy, so counts and shares are approximate.", "A shell's centre is the mean energy of the middle 80% of its filled states, over all its element's atoms, and its marks are the means around their 10% and 90% points. Its count includes its share of the bonds, so a formally empty shell has one too.", "Energies are from the valence-band top, and states are counted down to −12 eV. A shell may have gaps between its marks, so its centre is a mean and needn't be a level. Weight in a distant band can pull a mark far out, and the centre too.", "The shares of the highest filled and the lowest empty state are means over any states that are degenerate with them. Those within 0.3 eV can differ, since a flatter band nearby can outweigh that state.", "The rest of the states lies in shells that aren't named, such as most elements' outer s, or in no orbital, as between the atoms.", "The remaining notes are on the crystal's structure and ground state.", "In a crystal of molecules, the gap in r²SCAN+rVV10 was typically 35 to 45% narrower than by G₀W₀ in our tests."], "caution": "Some of these results are doubtful; see the notes after them.", "values": {"filled_shells": {"C 2p": {"electrons_per_atom": 2.8, "centre_eV": -4.34, "lower_mark_eV": -9.4, "upper_mark_eV": -0.4}, "H 1s": {"electrons_per_atom": 0.6, "centre_eV": -6.21, "lower_mark_eV": -10.5, "upper_mark_eV": -2.8}, "O 2p": {"electrons_per_atom": 4.8, "centre_eV": -3.19, "lower_mark_eV": -7.7, "upper_mark_eV": -0.7}, "N 2p": {"electrons_per_atom": 3.2, "centre_eV": -5.82, "lower_mark_eV": -11.0, "upper_mark_eV": -1.8}, "Cl 3p": {"electrons_per_atom": 1.4, "centre_eV": -7.61, "lower_mark_eV": -8.0, "upper_mark_eV": -5.9}}, "shares_within_0.3_eV_of_the_valence_band_top_percent": {"C 2p": 79, "N 2p": 18, "O 2p": 3, "the rest": 1}, "shares_within_0.3_eV_of_the_conduction_band_bottom_percent": {"N 2p": 62, "C 2p": 35, "the rest": 3}, "shares_of_the_highest_filled_state_percent": {"C 2p": 84, "N 2p": 11, "O 2p": 4}, "shares_of_the_lowest_empty_state_percent": {"N 2p": 63, "C 2p": 34, "the rest": 3}}, "structure": {"cell": {"a": 7.064, "b": 7.82, "c": 8.587, "alpha": 72.96, "beta": 77.11, "gamma": 86.51}, "sites": [["C", "2i", 0.1136, 0.4255, 0.2132], ["C", "2i", 0.1552, 0.5908, 0.0937], ["C", "2i", 0.1921, 0.2794, 0.163], ["C", "2i", 0.2705, 0.6085, 0.934], ["C", "2i", 0.306, 0.2966, 1.0011], ["C", "2i", 0.3484, 0.4602, 0.8828], ["H", "2i", 0.0109, 0.7966, 0.1969], ["H", "2i", 0.0263, 0.4152, 0.3365], ["H", "2i", 0.0439, 0.1551, 0.5652], ["H", "2i", 0.1666, 0.1469, 0.2499], ["H", "2i", 0.2481, 0.21, 0.5751], ["H", "2i", 0.3547, 0.8552, 0.7441], ["H", "2i", 0.3623, 0.1766, 0.9689], ["H", "2i", 0.4372, 0.4733, 0.7596], ["O", "2i", 0.1102, 0.2132, 0.6233], ["O", "2i", 0.1855, 0.8924, 0.5025], ["O", "2i", 0.3067, 0.6273, 0.436], ["O", "2i", 0.4438, 0.9081, 0.2678], ["O", "2i", 0.4971, 0.789, 0.5415], ["N", "2i", 0.1047, 0.7608, 0.0967], ["N", "2i", 0.1788, 0.8795, 0.9569], ["N", "2i", 0.2786, 0.7886, 0.8598], ["Cl", "2i", 0.3576, 0.8027, 0.435]], "relaxed_in": "r²SCAN+rVV10", "starting_structure": "a measured one from the Crystallography Open Database"}, "ground_state": {"method": "r²SCAN+rVV10", "program": "our DFT code", "energy_above_hull_meV_per_atom": 575, "magnetic_order": "none"}, "notes_on_the_results": {"notes": ["What a shell has below the lowest energy that is counted, as in the 2s bands of N, O and F, is left out, so its count can be short. That limit may run through a band here, so the marks and centres of H 1s and N 2p may depend on it.", "The remaining notes are on the crystal's structure and ground state.", "Its volume ends 10% smaller than in the measured structure from which it began. The calculation leaves out thermal and zero-point expansion."]}, "run_times": {"this_property": ["Our DFT code, r²SCAN+rVV10 single point with density of states (46 atoms, 48 k-points, 448-point k-mesh for the density of states): 84 s on 16 vCPUs (AMD EPYC)."]}}